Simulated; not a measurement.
{"formula": "Na2MgCo3O8", "space_group": "C2/m", "property": "band gap", "method": {"name": "HSE06, without phonons or spin–orbit coupling", "program": "dft", "known_error": "In our tests on 44 magnetic insulators of 3d metals, HSE06 missed the measured gap, mostly an edge of absorption, by 0.7 eV on average, and was usually too wide."}, "notes": ["The least direct gap is taken within one spin.", "Excitations within a partly filled d shell can absorb light far below this gap.", "Coordinates of k are in the reciprocal axes of the conventional cell.", "The remaining notes are on the crystal's structure and ground state.", "r²SCAN+U can choose the wrong magnetic order, or give one to a crystal that really has none."], "caution": "The crystal's structure or ground state is in some doubt; see the notes after the results.", "structure": {"cell": {"a": 9.837, "b": 5.733, "c": 6.367, "beta": 121}, "sites": [["Na", "2a", 0, 0, 0], ["Na", "2b", 0, 0.5, 0], ["Mg", "2c", 0, 0, 0.5], ["Co", "2d", 0, 0.5, 0.5], ["Co", "4f", 0.25, 0.25, 0.5], ["O", "4i", 0.2373, 0, 0.6751], ["O", "4i", 0.2718, 0, 0.3183], ["O", "8j", 0.0294, 0.2666, 0.3203]], "relaxed_in": "r²SCAN+U (U = 2.3 eV on Co)", "starting_structure": "a calculated one, made by putting other elements into a structure from the Materials Project or the Crystallography Open Database and relaxing it with the learned potential PET-OMat"}, "values": {"band_gap_eV": 2.84, "gap_type": "between opposite spins", "valence_top_at": "zone-boundary point k = (0.5, 0.5, −0.5)", "conduction_bottom_at": "zone-boundary point k = (0.5, 0.5, −0.5)", "least_direct_gap_eV": 2.89, "least_direct_gap_at": "zone-boundary point k = (0.5, 0.5, −0.5)", "sizes_of_the_largest_moments_within_atomic_spheres_μB": {"Co": 1.02}}, "ground_state": {"method": "r²SCAN+U", "program": "dft", "energy_above_hull_meV_per_atom": 49, "band_gap_eV": 1.74, "magnetic_order": "ferrimagnetic", "kind_of_order_is_decided_in_this_method": false}, "notes_on_the_results": {"notes": ["The valence top is in the minority spin, and the conduction bottom in the other.", "The remaining notes are on the crystal's structure and ground state.", "The magnetic order is undecided, since the lowest states are too close to rank with confidence.", "The gap depends on the order: in r²SCAN+U and on the same k-points, another state, with opposed spins and no net moment, has a gap that is 0.15 eV wider."]}, "run_times": {"this_property": ["HSE06 single point with band energies (14 atoms, 60 k-points, bands at 8 k-points, spin-polarised): 34 s on 16 vCPUs (AMD EPYC)."]}}